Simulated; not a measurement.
{"material": "amorphous Ta₀.₈Sc₀.₂O₁.₉₇N₀.₂₂ on 4H-SiC", "family": "amorphous insulators on GaN and silicon carbide", "design": {"channel": "4H-SiC", "host": "Ta", "guest": "Sc", "share": 0.2, "nitrogen": 0.1}, "what": "one cell of amorphous Ta₀.₈Sc₀.₂O₁.₉₇N₀.₂₂", "formula": "Sc6Ta25N7O61", "method": "Quenched from the melt with the learned potential PET-MAD, which also gave the vibrations, and relaxed with its cell in r²SCAN (our DFT code). The gap with vibrations is from one snapshot, so its difference from the gap at rest is noisy. A gap is at Γ. It passes over one filled level for every 20 anions, and up to as many empty ones that are spread over fewer than ten atoms. The optical permittivity is from r²SCAN in VASP.", "check_against_measurements": {"summary": "Barriers for holes were compared with 18 photoemission values from three groups, mostly of simple oxides on GaN. A change of insulator within one group's values was 0.63 eV off, against 1.03 eV for predicting no change, but among the metal oxides alone it was hardly better than predicting no change. Barriers for electrons failed the same check (1.6 eV off, no better than no change), and oxynitrides, the interface's own dipole and the other properties are unchecked.", "properties": {"barrier for holes": {"bar": "missed, with an error in a change of 0.63 eV, where 0.5 was allowed and predicting no change gives 1.03", "least_change_taken_as_resolved": "0.65 eV"}}, "failed": {"barrier for electrons": "an error in a change of 1.63 eV, against a bar of 0.50 and 1.60 for predicting no change"}}, "known_limit": "Against 12 measured cases on GaN and SiC, ten of this method's conduction edges were within about 0.8 eV, as often high as low. MgO's was about 3 eV too low, and that of an oxide of Al and Ti 1.5 eV too high. So a change in the barrier for electrons between insulators was no better than predicting none.", "caveats": ["By our own rule, a cell is partly crystallised if its cations' strongest Bragg peak is over half a perfect crystal's. Glassy ones have 0.15 to 0.4 of it, and some lie between.", "The hybrid's gaps of these glasses can miss those of real films by about 2 eV either way. Silica's is 9.9 eV against a measured 8.9 (Afanas'ev and Stesmans, 2000), and MgO's barriers on GaN are 2.3 eV for holes and 0.1 for electrons, against a measured 1.2 and 2.8 (Supardan and colleagues, 2019)."], "quench_ps": 14.4, "partly_crystallised": false, "density_g_cm3": 6.865, "optical_permittivity_zz": 4.541, "gap_ev": {"r2scan": 3.501, "hse06": 4.422, "dielectric_dependent_pbe0": 4.925, "dielectric_dependent_pbe0_with_vibrations": 4.872}, "cations": {"Sc": {"anions_around": 5.5, "median_bond_angstrom": 2.076}, "Ta": {"anions_around": 5.68, "median_bond_angstrom": 1.988}}, "largest_force_left_ev_angstrom": 0.055, "structure_from_learned_potential": {"lattice_angstrom": [[11.23, 0.0, 0.0], [0.0, 11.23, 0.0], [0.0, 0.0, 11.23]], "sites_fractional": [["O", 0.4855, 0.1996, 0.4719], ["O", 0.8712, 0.4272, 0.8078], ["O", 0.0816, 0.5212, 0.8725], ["Sc", 0.4898, 0.4485, 0.7365], ["Sc", 0.4984, 0.1397, 0.0148], ["O", 0.6829, 0.827, 0.5934], ["Ta", 0.874, 0.2195, 0.4398], ["Ta", 0.7704, 0.7637, 0.98], ["O", 0.6414, 0.1776, 0.1328], ["O", 0.2284, 0.7975, 0.6852], ["Ta", 0.4215, 0.864, 0.1929], ["N", 0.0752, 0.4636, 0.3619], ["O", 0.8043, 0.2947, 0.568], ["Ta", 0.9415, 0.5147, 0.2623], ["O", 0.9208, 0.8233, 0.6125], ["O", 0.1866, 0.3391, 0.9747], ["O", 0.7647, 0.7382, 0.1601], ["O", 0.2365, 0.4562, 0.1836], ["O", 0.9826, 0.7375, 0.8202], ["O", 0.3699, 0.788, 0.0355], ["Ta", 0.6624, 0.0502, 0.2409], ["Ta", 0.0826, 0.6061, 0.4795], ["O", 0.8572, 0.0566, 0.5093], ["O", 0.7431, 0.3722, 0.0349], ["O", 0.0355, 0.2012, 0.4726], ["O", 0.3377, 0.54, 0.0012], ["N", 0.5678, 0.9805, 0.3841], ["O", 0.5265, 0.9866, 0.1353], ["Ta", 0.1961, 0.3411, 0.3261], ["O", 0.1496, 0.6802, 0.0375], ["Ta", 0.7273, 0.4414, 0.8914], ["O", 0.0829, 0.9997, 0.603], ["Sc", 0.6424, 0.625, 0.2377], ["O", 0.8116, 0.6117, 0.9215], ["Sc", 0.7378, 0.3214, 0.2081], ["Ta", 0.5641, 0.8206, 0.4682], ["Ta", 0.3681, 0.6452, 0.3734], ["O", 0.0114, 0.4769, 0.1122], ["O", 0.4896, 0.8057, 0.816], ["Ta", 0.7362, 0.2165, 0.71], ["O", 0.9048, 0.8461, 0.0357], ["N", 0.464, 0.5209, 0.3086], ["Ta", 0.1526, 0.5061, 0.0206], ["Ta", 0.4169, 0.0504, 0.5049], ["Ta", 0.4085, 0.449, 0.1435], ["Ta", 0.3863, 0.7629, 0.6778], ["O", 0.562, 0.0398, 0.8815], ["O", 0.2507, 0.5643, 0.4578], ["O", 0.6702, 0.6761, 0.4282], ["O", 0.0538, 0.5697, 0.6392], ["O", 0.7887, 0.9626, 0.1967], ["O", 0.2395, 0.2958, 0.4862], ["N", 0.4381, 0.9446, 0.3629], ["O", 0.8923, 0.3284, 0.3063], ["O", 0.7341, 0.8611, 0.8406], ["O", 0.8461, 0.1674, 0.8076], ["Ta", 0.9658, 0.9335, 0.4891], ["Sc", 0.0748, 0.8639, 0.7439], ["O", 0.9074, 0.5952, 0.4395], ["O", 0.9774, 0.6805, 0.2351], ["Ta", 0.174, 0.1569, 0.5743], ["O", 0.6004, 0.755, 0.0052], ["N", 0.4347, 0.7077, 0.5196], ["O", 0.136, 0.2109, 0.7321], ["O", 0.2852, 0.965, 0.1529], ["O", 0.3569, 0.3468, 0.7818], ["O", 0.3371, 0.1346, 0.9339], ["O", 0.8549, 0.8256, 0.3919], ["O", 0.249, 0.0559, 0.4349], ["O", 0.5269, 0.7607, 0.2857], ["O", 0.529, 0.569, 0.0957], ["O", 0.6336, 0.3568, 0.3484], ["O", 0.3243, 0.1102, 0.64], ["O", 0.7477, 0.1596, 0.3354], ["O", 0.496, 0.4419, 0.5619], ["O", 0.6538, 0.0747, 0.6666], ["O", 0.8144, 0.613, 0.6651], ["Ta", 0.2515, 0.2484, 0.8538], ["Ta", 0.806, 0.7104, 0.5307], ["O", 0.1409, 0.2083, 0.2491], ["O", 0.4619, 0.3174, 0.0646], ["O", 0.586, 0.5497, 0.8679], ["N", 0.6354, 0.3329, 0.7901], ["Ta", 0.4726, 0.6596, 0.9422], ["O", 0.2977, 0.7499, 0.2615], ["Ta", 0.6055, 0.9396, 0.7615], ["Ta", 0.9506, 0.5815, 0.7772], ["O", 0.1545, 0.9071, 0.9019], ["Sc", 0.1626, 0.0328, 0.2709], ["N", 0.4751, 0.9159, 0.6133], ["O", 0.0812, 0.8901, 0.1578], ["O", 0.7737, 0.5053, 0.2312], ["O", 0.3703, 0.3215, 0.2897], ["Ta", 0.9172, 0.8375, 0.2124], ["O", 0.3948, 0.6164, 0.7758], ["O", 0.0004, 0.9778, 0.3266], ["Ta", 0.194, 0.8385, 0.0429], ["Ta", 0.4896, 0.3631, 0.417], ["O", 0.0885, 0.7678, 0.4582]]}, "structure_after_r2scan": {"lattice_angstrom": [[11.683, 0.038, 0.001], [0.038, 11.12, 0.025], [0.001, 0.025, 10.926]], "sites_fractional": [["O", 0.4774, 0.2025, 0.4847], ["O", 0.8706, 0.4235, 0.8036], ["O", 0.0755, 0.5142, 0.8745], ["Sc", 0.4934, 0.4485, 0.7385], ["Sc", 0.5034, 0.1394, 0.0125], ["O", 0.6705, 0.8131, 0.5984], ["Ta", 0.8813, 0.2191, 0.4404], ["Ta", 0.7729, 0.7644, 0.977], ["O", 0.6456, 0.1765, 0.1302], ["O", 0.2317, 0.7928, 0.6895], ["Ta", 0.4174, 0.8722, 0.1899], ["N", 0.0725, 0.4644, 0.3632], ["O", 0.8094, 0.2981, 0.5661], ["Ta", 0.9355, 0.5183, 0.2689], ["O", 0.9014, 0.8316, 0.6141], ["O", 0.2005, 0.3401, 0.9732], ["O", 0.7764, 0.7391, 0.1611], ["O", 0.2343, 0.4549, 0.1872], ["O", 0.9881, 0.7336, 0.8128], ["O", 0.3747, 0.786, 0.0339], ["Ta", 0.6624, 0.0526, 0.2473], ["Ta", 0.0851, 0.6116, 0.475], ["O", 0.8654, 0.0616, 0.5154], ["O", 0.741, 0.374, 0.0318], ["O", 0.0385, 0.2069, 0.475], ["O", 0.3391, 0.5399, 0.0076], ["N", 0.5606, 0.9857, 0.387], ["O", 0.5205, 0.9974, 0.1406], ["Ta", 0.1919, 0.3413, 0.3291], ["O", 0.1587, 0.6788, 0.0368], ["Ta", 0.729, 0.4412, 0.8832], ["O", 0.0821, 0.9986, 0.6049], ["Sc", 0.6472, 0.6347, 0.218], ["O", 0.8148, 0.613, 0.9149], ["Sc", 0.7384, 0.3217, 0.2082], ["Ta", 0.5467, 0.8072, 0.4633], ["Ta", 0.3774, 0.6575, 0.371], ["O", 0.0167, 0.4808, 0.1166], ["O", 0.5044, 0.7959, 0.8211], ["Ta", 0.7353, 0.2103, 0.7028], ["O", 0.9023, 0.8531, 0.0295], ["N", 0.454, 0.5173, 0.3107], ["Ta", 0.1514, 0.5041, 0.0233], ["Ta", 0.4145, 0.0495, 0.5116], ["Ta", 0.4026, 0.4429, 0.1461], ["Ta", 0.3871, 0.7632, 0.6865], ["O", 0.5622, 0.0391, 0.8745], ["O", 0.2422, 0.5902, 0.4529], ["O", 0.6698, 0.6854, 0.4121], ["O", 0.0521, 0.5603, 0.6339], ["O", 0.7808, 0.9599, 0.1989], ["O", 0.2344, 0.2979, 0.4944], ["N", 0.4436, 0.9425, 0.3659], ["O", 0.892, 0.3325, 0.3027], ["O", 0.7316, 0.8621, 0.8406], ["O", 0.8347, 0.1614, 0.8096], ["Ta", 0.967, 0.9293, 0.4904], ["Sc", 0.0844, 0.8602, 0.7444], ["O", 0.9068, 0.6011, 0.433], ["O", 0.9799, 0.6865, 0.2307], ["Ta", 0.1727, 0.1553, 0.5785], ["O", 0.6121, 0.7392, 0.0192], ["N", 0.428, 0.6894, 0.5383], ["O", 0.1395, 0.212, 0.7387], ["O", 0.2822, 0.972, 0.1442], ["O", 0.3675, 0.3416, 0.7812], ["O", 0.3435, 0.1283, 0.9366], ["O", 0.8558, 0.8295, 0.3891], ["O", 0.2519, 0.0531, 0.4371], ["O", 0.5176, 0.7547, 0.2646], ["O", 0.5284, 0.5541, 0.0951], ["O", 0.6216, 0.349, 0.3377], ["O", 0.3179, 0.1108, 0.6483], ["O", 0.7547, 0.1606, 0.3367], ["O", 0.5057, 0.4449, 0.5614], ["O", 0.655, 0.0688, 0.6558], ["O", 0.8203, 0.6108, 0.6575], ["Ta", 0.2636, 0.2436, 0.8522], ["Ta", 0.7967, 0.7185, 0.5275], ["O", 0.1428, 0.2066, 0.2484], ["O", 0.4594, 0.3113, 0.067], ["O", 0.5921, 0.5491, 0.864], ["N", 0.6392, 0.3307, 0.7833], ["Ta", 0.4772, 0.6534, 0.948], ["O", 0.2933, 0.7775, 0.2727], ["Ta", 0.6045, 0.9341, 0.7542], ["Ta", 0.9514, 0.5761, 0.7718], ["O", 0.1578, 0.9103, 0.9023], ["Sc", 0.1621, 0.0289, 0.2719], ["N", 0.4687, 0.9182, 0.6218], ["O", 0.0821, 0.8901, 0.1533], ["O", 0.7736, 0.5078, 0.2317], ["O", 0.3618, 0.3181, 0.2961], ["Ta", 0.9186, 0.8424, 0.2079], ["O", 0.3969, 0.6136, 0.7915], ["O", 0.9968, 0.9828, 0.3222], ["Ta", 0.1983, 0.8401, 0.0455], ["Ta", 0.4868, 0.3638, 0.4162], ["O", 0.0762, 0.7812, 0.4668]]}, "run_times": ["r²SCAN and HSE06 on the channel's crystal in our DFT code (8 atoms): 8 s on 16 vCPUs (Intel Xeon).", "melt, quench and vibrations of the glass with PET-MAD, 6 runs (99 atoms): 688 to 2,111 s each on 4 vCPUs (AMD EPYC, Intel Xeon).", "r²SCAN relaxation of the glass in our DFT code, 6 runs (99 atoms): 263 to 852 s each on 16 vCPUs (Intel Xeon).", "levels of the glass in our DFT code, once with HSE06 and twice with dielectric-dependent PBE0, 6 runs (99 atoms): 327 to 573 s each on 16 vCPUs (Intel Xeon).", "melt and quench of the insulator on the channel with PET-MAD, 10 runs (275 atoms): 857 to 1,807 s each on 16 vCPUs (AMD EPYC, Intel Xeon).", "r²SCAN relaxation of the stack in our DFT code, 10 runs (371 atoms): 196 to 409 s each on 16 vCPUs (Intel Xeon)."]}